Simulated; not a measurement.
{"formula": "Sr2Pt5Ga4", "space_group": "Fmmm", "property": "optical response and colour of a metal", "method": {"name": "r²SCAN", "program": "dft", "known_error": "In our tests on 21 metals, its reflectance near 633 nm missed the measured one by 4 percentage points in the median, but by 19 to 28 in copper, TiN and AuAl₂, and in an earlier test by 38 in VN."}, "notes": ["The spectrum is that of independent particles, without local fields or spin–orbit coupling. The free electrons' damping isn't calculated, but taken as 0.1 eV. The transitions between bands are smeared by 0.1 eV, and their lifetimes, which would smooth peaks and dips, are left out.", "The lowest plasmon is taken as the first energy at which ε₁ rises through zero with an ε₂ under 2, or under 5 if that zero is sharp. The strongest peak of energy loss can lie far higher. Over 8 eV ε₁ often grazes zero, so the plasmon can be many eV wide, and another zero could have counted. Its energy hasn't been tested against measurement."], "values": {"unscreened_plasma_energy_of_free_electrons_eV": 3.6, "least_unscreened_plasma_energy_over_polarisations_eV": 2.22, "polarisation_of_plasmon_and_onset": "along c", "lowest_plasmon_eV": 12.77, "interband_onset_eV": null, "reflectance_percent": {"450 nm": 49, "550 nm": 59, "633 nm": 61, "650 nm": 62}, "permittivity_at_633_nm": {"ε1": -7.4, "ε2": 12}, "interband_ε2": {"0.5 eV": 102, "0.75 eV": 60, "1 eV": 37, "1.25 eV": 24, "1.5 eV": 19, "2 eV": 11, "3 eV": 6.6, "5 eV": 6.2}, "plasmonic_quality_−ε1/ε2_at_633_nm": 0.64, "colour_CIELAB": {"L*": 81, "a*": -2, "b*": 8, "C*": 9}, "sunlight_absorbed_by_an_opaque_piece_percent": 39, "daylight_through_a_10_nm_film_percent": 34, "width_of_hyperbolic_range_eV": 0.0, "absorption_of_a_small_sphere_in_water_um2_per_um3": {"400 to 700 nm": 24, "700 to 1350 nm": 4.8}, "mean_interband_ε2_from_800_to_2500_nm": 43}, "structure": {"cell": {"a": 5.696, "b": 9.891, "c": 15.317}, "sites": [["Sr", "8i", 0, 0, 0.3714], ["Pt", "4a", 0, 0, 0], ["Pt", "8e", 0.25, 0.25, 0], ["Pt", "8f", 0.25, 0.25, 0.25], ["Ga", "16m", 0, 0.1623, 0.1281]], "relaxed_in": "r²SCAN", "starting_structure": "a calculated one from the Alexandria database"}, "ground_state": {"method": "r²SCAN", "program": "dft", "energy_above_hull_meV_per_atom": 23, "magnetic_order": "none"}, "notes_on_the_results": {"notes": ["A reflectance is a flat surface's at normal incidence, and the colour is that of its mirror reflection in daylight. They and ε are means over polarisations. The film is free-standing, and the sunlight is AM1.5G. The sphere is far smaller than the wavelength, and a value for a range is a mean over photon energy.", "The crystal is so anisotropic that the film is calculated from the whole tensor of ε, and not from its mean. The film's value is the daylight that passes through flat grains which are much wider than the wavelength, averaged over all their orientations, for unpolarised light that falls face on. A single crystal 10 nm thick would pass 31 to 38%, depending on its orientation. A film whose grains are far smaller than its thickness would pass 35%, by Bruggeman's effective medium. We haven't tested either model of the grains against a measured film, and grains of a size between them can give a value outside both.", "The free electrons' plasma energy is 3.60 eV (3.0 along a, 2.2 along b and 5.0 along c). The plasmon is given for light polarised along c, where the crystal conducts best. That polarisation's ε₁ first rises through zero at 5.17 eV, but with an ε₂ of 5.1 that is too damped to count as a plasmon. The lowest zero that is sharp, or has little loss, is the plasmon at 12.77 eV.", "For light polarised along c, the ε₂ of the transitions between bands is already over 1 at 0.3 eV, the lowest energy that is looked at, so no onset is given. A clear window, in which it stays under 1 just above the plasmon, is looked for only where the plasmon lies under 5 eV.", "At 633 nm, by axis, ε is 0.68 + 14i along a, −1.6 + 13i along b and −21 + 7.8i along c. Depending on the polarisation, it reflects 47% along a, 49% along b and 87% along c, a contrast of 40 points.", "Between 0.5 and 5 eV, a small sphere of it in water absorbs with its most prominent peak at 3.06 eV, where its cross-section for each volume is 48 μm² per μm³ and ε is −3.6 + 3.7i for the polarisation that absorbs most. By 5 eV that cross-section has risen further, to 63. The sphere's plasmon needs ε₁ near −3.5 and a small ε₂.", "From 0.33 eV to 5.17 eV, ε₁ is negative for one polarisation and positive for another, and that is the widest of several such stretches. But to count as hyperbolic it has to be larger in size than ε₂ in both, and no such range is 0.05 eV wide. Within that stretch it comes nearest at 0.48 eV, where ε is 0.03 + 39i along a, 16 + 37i along b and −163 + 286i along c."]}, "run_times": {"this_property": ["r²SCAN single point with independent-particle optics (11 atoms, 324 k-points, 181 bands, k·p interpolation between the k-points): 3.3 min on 4 vCPUs (AMD EPYC)."]}}